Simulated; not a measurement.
{"formula": "C6H8CuIN2", "space_group": "P2_1/c", "property": "orbital make-up of the electronic states", "method": {"name": "r²SCAN+rVV10, with Löwdin's projections of the states", "program": "our DFT code", "known_error": "In our tests on 61 crystals, our DFT code and VASP agreed within 0.05 eV on a centre and 1 point on a share nine times in ten, but another choice of orbitals often changes a share by 10 to 60% of itself, and typically moves a centre by 0.1 eV, or by 0.3 for an early metal's d and 0.7 for a metal's p."}, "notes": ["Our DFT code projects the states on free atoms' orbitals, made orthogonal by Löwdin's method, and our own script averages over energy, so counts and shares are approximate.", "A shell's centre is the mean energy of the middle 80% of its filled states, over all its element's atoms, and its marks are the means around their 10% and 90% points. Its count includes its share of the bonds, so a formally empty shell has one too.", "What a shell has below the lowest energy that is counted, as in the 2s bands of N, O and F, is left out, so its count can be short.", "Energies are from the valence-band top, and states are counted down to −12 eV. A shell may have gaps between its marks, so its centre is a mean and needn't be a level. Weight in a distant band can pull a mark far out, and the centre too.", "The shares of the highest filled and the lowest empty state are means over any states that are degenerate with them. Those within 0.3 eV can differ, since a flatter band nearby can outweigh that state.", "The rest of the states lies in shells that aren't named, such as most elements' outer s, or in no orbital, as between the atoms. Most metals' empty p shells aren't projected on, so their neighbours' counts and shares take in part of that weight.", "These states are calculated without spin–orbit coupling, which would split I 5p.", "The remaining notes are on the crystal's structure and ground state.", "r²SCAN binds monovalent Cu in halides too weakly against divalent Cu and the metal, by 0.3 to 0.5 eV for each Cu atom in our tests against measurement. So it makes the real CuCl, CuBr and CuI unstable, and halides with less Cu too stable.", "r²SCAN+rVV10 puts Cu's and Ag's filled d levels too high, so such a compound's gap is typically 0.6 to 1.1 eV too narrow, and can close."], "structure": {"cell": {"a": 8.268, "b": 13.621, "c": 7.013, "beta": 99.2}, "sites": [["N", "4e", 0.1345, 0.0817, 0.1578], ["N", "4e", 0.2674, 0.5771, 0.3254], ["H", "4e", 0.116, 0.1549, 0.1315], ["H", "4e", 0.1263, 0.0495, 0.025], ["H", "4e", 0.168, 0.6552, 0.5325], ["H", "4e", 0.3082, 0.5114, 0.8102], ["H", "4e", 0.3134, 0.1873, 0.9475], ["H", "4e", 0.304, 0.1082, 0.4024], ["H", "4e", 0.3916, 0.5026, 0.1388], ["H", "4e", 0.4306, 0.7269, 0.6856], ["Cu", "4e", 0.0475, 0.5374, 0.1821], ["C", "4e", 0.2799, 0.6387, 0.477], ["C", "4e", 0.2982, 0.0661, 0.2682], ["C", "4e", 0.4054, 0.5548, 0.2572], ["C", "4e", 0.4306, 0.1569, 0.0129], ["C", "4e", 0.4279, 0.6789, 0.562], ["C", "4e", 0.4414, 0.0934, 0.1703], ["I", "4e", 0.0161, 0.1504, 0.6257]], "relaxed_in": "r²SCAN+rVV10", "starting_structure": "a measured one from the Crystallography Open Database"}, "values": {"filled_shells": {"N 2p": {"electrons_per_atom": 3.5, "centre_eV": -6.31, "lower_mark_eV": -9.5, "upper_mark_eV": -3.1}, "H 1s": {"electrons_per_atom": 0.6, "centre_eV": -7.18, "lower_mark_eV": -9.7, "upper_mark_eV": -4.5}, "Cu 3d": {"electrons_per_atom": 9.8, "centre_eV": -1.01, "lower_mark_eV": -3.1, "upper_mark_eV": -0.2}, "C 2p": {"electrons_per_atom": 2.5, "centre_eV": -6.4, "lower_mark_eV": -9.4, "upper_mark_eV": -3.2}, "I 5p": {"electrons_per_atom": 5.6, "centre_eV": -2.67, "lower_mark_eV": -4.0, "upper_mark_eV": -0.6}}, "shares_within_0.3_eV_of_the_valence_band_top_percent": {"Cu 3d": 72, "I 5p": 14, "N 2p": 8, "C 2p": 1, "H 1s": 1, "the rest": 4}, "shares_within_0.3_eV_of_the_conduction_band_bottom_percent": {"C 2p": 66, "N 2p": 24, "Cu 3d": 2, "H 1s": 1, "I 5p": 1, "the rest": 6}, "shares_of_the_highest_filled_state_percent": {"Cu 3d": 59, "I 5p": 33, "N 2p": 4, "C 2p": 1, "the rest": 2}, "shares_of_the_lowest_empty_state_percent": {"C 2p": 67, "N 2p": 21, "Cu 3d": 2, "H 1s": 2, "I 5p": 1, "the rest": 8}}, "ground_state": {"method": "r²SCAN+rVV10", "program": "our DFT code", "energy_above_hull_meV_per_atom": 173, "magnetic_order": "none"}, "notes_on_the_results": {"notes": ["The remaining notes are on the crystal's structure and ground state.", "Its volume ends 6% smaller than in the measured structure from which it began. The calculation leaves out thermal and zero-point expansion."]}, "run_times": {"this_property": ["Our DFT code, r²SCAN+rVV10 single point with density of states (72 atoms, 36 k-points, 224-point k-mesh for the density of states): 3.8 min on 16 vCPUs (Intel Xeon)."]}}